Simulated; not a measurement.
{"material": "rutile TiO₂ with 1 Al for Ti and 1 F for O in 8 formula units, in the lowest arrangement found, as a (110) film clamped to the lattice of SnO₂", "wanted": "its permittivity, soft modes and gap, as a capacitor's dielectric", "series": ["rutile TiO₂ with 1 Al for Ti in 8 formula units, made neutral, in the lowest arrangement found, as a (110) film clamped to the lattice of SnO₂: what makes it neutral changes", "rutile TiO₂ with 1 Al for Ti and 1 F for O in 8 formula units, in the lowest arrangement found, as a (110) film clamped to the lattice of an electrode: the electrode changes", "rutile TiO₂ with 1 Al for Ti and 1 F for O in 8 formula units, in the lowest arrangement found, as a (hkl) film clamped to the lattice of SnO₂: the film's plane changes"], "method": "Plane-wave PAW DFT in VASP 6.6.1 (a patched build, r10), at 0 K and without spin, in a neutral periodic cell, Ti₇AlO₁₅F. It has a cutoff of 600 eV, mostly the GW potentials, a correction for Pulay stress, and 16 k-points, moved a quarter of a step off Γ. The learned potential PET-MAD relaxed all 5 distinct arrangements of the added and missing atoms, and the film keeps the stress-free cell's. It then searched for distortions from 33 shaken starts, and PBEsol relaxed its lowest 3 minima and went on from the lowest. The arrangements had two searches, of which the second and longer favoured symmetric ones, and replaced the first only if PBEsol put it 3 meV per formula unit lower. Each functional relaxed the atoms and the lattice itself, and went on downhill wherever a vibration at Γ was unstable, alone or with a strain, whose stiffness was taken from the learned potential. So only distortions with this cell's period were tried. The film is a bulk cell with no surfaces, which can stretch and shear out of its plane. Its strain is counted from the stress-free cell's lattice in the same functional, with the shear that its dopants' order gives it, and is positive in tension. The electrode gives only its lattice, which is relaxed in that functional without spin. The misfit is between the two crystals' lattices, each averaged to its ideal phase's symmetry. Force constants are by central differences: along all 69 directions in PBEsol, and along the soft and polar ones (12 in r²SCAN+rVV10 and 12 in the LDA) in the others, with PBEsol's between the rest. Optical permittivities and Born charges are by perturbation theory, which VASP doesn't have for meta-GGAs. So each permittivity that is labelled r²SCAN+rVV10 has that functional's structure and forces, but PBEsol's optical part and Born charges on that structure. For fields of 1 MV/cm, the atoms are relaxed at fixed strain under the field's forces on their zero-field Born charges, with the symmetry that the field leaves. Gaps are on a finer mesh through Γ. A hybrid's is for the r²SCAN+rVV10 structure, as PBEsol's gap there plus the hybrid's change from it on a coarse mesh. The dielectric-dependent hybrid is PBE0 with its share of exact exchange set to 1 over PBEsol's mean optical permittivity there.", "definitions": "Permittivities are relative and at fixed strain, for one domain with classical ions at 0 K, and have no part from moving walls, hopping defects or carriers. a, b and c are the conventional axes of the ideal rutile structure, as this cell deforms them. Where it shears them, values along a, b and c are along the three perpendicular directions that lie nearest to them. A mean is a third of the trace. A numerical range is for every force constant being 0.1 eV/Å² stiffer or softer, and a permittivity is given as over a value where a direction that carries a dipole is too flat to resolve. The permittivity between two fields is the change in electric displacement over the change in field, each applied to the relaxed cell. An axis's soft mode is the lowest transverse vibration that gives at least a tenth of the ions' permittivity along it, or else the one that gives most. Where several give about a tenth, a slight change in the forces can change which that is. Even with no strain, a film's plane can split equal vibrations, and so their share. A negative frequency is an imaginary one. A polar distortion is one that allows a polarisation which the ions on their ideal sites wouldn't, and may be only a dopant's off-centring. Shifts are from the nearest ideal sites, less the anions' mean shift. Their polarisation has no part from the electrons, and includes that of the atoms that move around a dopant or vacancy, which isn't ferroelectricity. Space groups hold within 0.012 Å, and coordinations are Hoppe's effective ones. A cell's framework is the bonds of the cations on Ti's sites, up to 1.3 times each one's mean length. The cell counts as its phase while it keeps most of the ideal framework's bonds, gains few others, and keeps roughly its shape, so it may be tilted, distorted, or rebuilt around a dopant.", "known_errors": ["Against measurements, where the first method is judged by marks that were set beforehand. In these checks alone, a cell with any polar distortion counts as having a 1/ε of 0, since none of the measured crystals is ferroelectric.", "1/ε of rutile, anatase, SnO₂ and GeO₂ at room temperature, in r²SCAN+rVV10, PBEsol and the LDA: 7 values are off by a mean 27%, 31% and 21%, or with signs −23%, −31% and −19% (mark 20%). That misses.", "1/ε of rutile, titanates and BaZrO₃ under 50 K, in r²SCAN+rVV10, PBEsol and the LDA: 6 values are off by a mean 32%, 49% and 31%, or with signs −27%, −49% and −2.7% (mark 20%). That misses.", "1/ε between undoped oxides or their axes, in r²SCAN+rVV10, PBEsol and the LDA: 20 changes are off by 23%, 24% and 26% of their mean size (mark 50%); the sign is right in 20, 20 and 20 of 20 (mark 80%). That passes. Scored again afterwards, with each polar cell's own permittivity: 20 changes are off by 24%, 26% and 26% of their mean size; the sign is right in 20, 19 and 20 of 20.", "1/ε with doping or alloying, in rutile, perovskites and MgO, where Al in rutile has only a sign, in r²SCAN+rVV10, PBEsol and the LDA: 7 changes are off by 132%, 122% and 136% of their mean size (mark 50%); the sign is right in 8, 5 and 7 of 10 (mark 80%). That misses. Scored again afterwards, with each polar cell's own permittivity: 7 changes are off by 62%, 72% and 63% of their mean size; the sign is right in 8, 6 and 7 of 10.", "Anatase's soft mode under strain, with no measurement on strained rutile, in r²SCAN+rVV10, PBEsol and the LDA: 3 changes are off by 113%, 121% and 62% of their mean size (mark 50%); the sign is right in 3, 3 and 3 of 3 (mark 100%). That misses.", "SrTiO₃'s permittivity between ±1 MV/cm at room temperature, from a fit that is probably extrapolated, and which of two directions in rutile a field lowers more, in r²SCAN+rVV10, PBEsol and the LDA: 1 value is off by 39%, 54% and 17%, or with signs 39%, 54% and 17% (mark 30%); the sign is right in 1, 1 and 1 of 1 (mark 100%). That misses.", "Undoped oxides' soft modes at room temperature, in r²SCAN+rVV10, PBEsol and the LDA: 11 values are off by a mean 17%, 27% and 15%, or with signs −14%, −27% and −9% (mark 15%). That misses.", "Lattice constants from rutile to RuO₂, IrO₂ and SnO₂, in r²SCAN+rVV10, PBEsol and the LDA: 6 changes are off by 10%, 17% and 16% of their mean size (mark 20%); the sign is right in 6, 6 and 6 of 6 (mark 100%). That passes.", "Undoped oxides' lattice constants at room temperature, in r²SCAN+rVV10, PBEsol and the LDA: 12 values are off by a mean 0.2%, 0.3% and 1.2%, or with signs −0.2%, −0.3% and −1.2% (mark 0.5%). That passes.", "Undoped oxides' optical permittivity, which for the first method is PBEsol's on its structure, in r²SCAN+rVV10, PBEsol and the LDA: 7 values are off by a mean 15%, 16% and 15%, or with signs 15%, 16% and 15% (mark 10%). That misses.", "Undoped oxides' gaps, mostly optical ones, in HSE06, the dielectric-dependent hybrid, r²SCAN+rVV10, PBEsol and the LDA: 18 values are off by a mean 8%, 6%, 29%, 42% and 40%, or with signs −2.6%, 3.0%, −29%, −42% and −40% (mark 10%); 11 changes are off by 38%, 20%, 38%, 48% and 43% of their mean size (mark 50%); the sign is right in 10, 11, 10, 9 and 10 of 11 (mark 80%). That passes.", "Undoped rutile TiO₂ is much too soft here. Its permittivity in r²SCAN+rVV10 is about 270 along a and 440 along c, against a measured 90 and 167 at room temperature, and 115 and 251 at 4 K (Samara and Peercy). So it probably turns polar too readily with strain or dopants. In PBEsol even the stress-free crystal distorts, by its vibration at (½, ½, ¼), which the real one doesn't.", "A ferroelectric cell's permittivity is that of one frozen domain. So a dopant or strain that makes it more polar can lower it here, and yet raise it at room temperature, by bringing the Curie point nearer. No such permittivity has a check against measurements.", "A finer k-mesh moved a soft mode's force constant by up to 0.1 eV/Å² in rutile, anatase and SrTiO₃, which is about 3% of a permittivity of 100, and 30% of one of 1,000. Equivalent axes can differ by as much. Four cases were repeated whole on finer meshes, which moved their gaps by under 1%.", "In the first 63 repeats in Quantum ESPRESSO, with other potentials, PBEsol's 1/ε differed by a median 3%. Soft crystals differed more: KTaO₃'s permittivity was about 330 here and 2,500 there, and BaO's 109 and 75.", "A doped cell is one arrangement, and not an average over them. So the arrangement, and the cell's shape, can decide the sign of a change, and of a trend with the share.", "The learned potential slightly favours polar forms. Of the first 135 cells that were searched again from another seed, two ended lower, by 1 and 4 meV per formula unit. "], "doubts": ["Some of these results are doubtful; see the notes after them."], "static_permittivity_normal_to_the_film": {"r²SCAN+rVV10": 40.3, "PBEsol": 38.7, "LDA": 37.1}, "static_permittivity_along_a_b_c": {"r²SCAN+rVV10": [55.8, 65.7, 39.6], "PBEsol": [52.7, 57.2, 39.1], "LDA": [52.8, 58.5, 42.3]}, "mean_static_permittivity": {"r²SCAN+rVV10": 53.7, "PBEsol": 49.7, "LDA": 51.2}, "principal_static_permittivities": {"r²SCAN+rVV10": [36.3, 40.5, 84.3], "PBEsol": [36.3, 39.4, 73.3], "LDA": [36.2, 40.5, 76.9]}, "optical_permittivity_along_a_b_c": {"PBEsol on the r²SCAN+rVV10 structure": [5.88, 6.0, 6.1], "PBEsol": [5.79, 5.91, 5.96], "LDA": [5.93, 6.06, 6.17]}, "normal to the film": {"static_permittivity's_numerical_range": {"r²SCAN+rVV10": [39.4, 41.3], "PBEsol": [37.8, 39.8], "LDA": [36.3, 37.9]}, "permittivity_between_fields_of_±1_MV_per_cm": {"r²SCAN+rVV10": 40.4, "PBEsol": 39.2, "LDA": 37.4}, "polarisation_gained_in_each_field_uC_per_cm2": {"r²SCAN+rVV10": [3.58, 3.4], "PBEsol": [3.51, 3.25], "LDA": [3.33, 3.11]}, "energy_stored_in_each_field_J_per_cm3": {"r²SCAN+rVV10": [1.81, 1.69], "PBEsol": [1.79, 1.61], "LDA": [1.69, 1.54]}}, "soft_mode_along_a_b_c_per_cm": {"r²SCAN+rVV10": [72, 72, 229], "PBEsol": [71, 71, 71], "LDA": [65, 65, 65]}, "its_share_of_the_ions'_permittivity": {"r²SCAN+rVV10": [0.25, 0.28, 0.13], "PBEsol": [0.14, 0.2, 0.15], "LDA": [0.19, 0.23, 0.14]}, "the_cell's_lowest_and_highest_optical_vibration_per_cm": {"PBEsol": [69, 806]}, "gap_eV": {"r²SCAN+rVV10": 2.66, "PBEsol": 2.33, "LDA": 2.28, "HSE06": 3.88, "dielectric-dependent hybrid": 3.85}, "dielectric-dependent_hybrid's_share_of_exact_exchange": 0.167, "space_group": {"r²SCAN+rVV10": "P1, with a polar distortion", "PBEsol": "P1, with a polar distortion", "LDA": "P1, with a polar distortion"}, "a_b_c_A": {"r²SCAN+rVV10": [4.591, 4.568, 3.201], "PBEsol": [4.6, 4.575, 3.212], "LDA": [4.553, 4.53, 3.192]}, "angles_deg": {"r²SCAN+rVV10": [89.5, 89.5, 93.3], "PBEsol": [89.3, 89.3, 93.6], "LDA": [89.4, 89.4, 93.9]}, "volume_per_formula_unit_A3": {"r²SCAN+rVV10": 33.5, "PBEsol": 33.72, "LDA": 32.83}, "mean_polar_shift_of_Ti_along_a_b_c_A": {"r²SCAN+rVV10": [0.028, -0.057, 0.074], "PBEsol": [0.029, -0.068, 0.087], "LDA": [0.032, -0.067, 0.093]}, "polarisation_of_the_ions'_shifts_by_formal_charges_uC_per_cm2": {"r²SCAN+rVV10": 16.9, "PBEsol": 19.5, "LDA": 21.2}, "as_a_film": {"normal_along_a_b_c": [0.71, 0.71, -0.01], "electrode's_a_c_A": {"r²SCAN+rVV10": [4.747, 3.201], "PBEsol": [4.769, 3.211], "LDA": [4.724, 3.192]}, "strain_of_a_c_that_sets_the_plane_percent": {"r²SCAN+rVV10": [3.86, 8.76], "PBEsol": [4.07, 9.43], "LDA": [4.13, 9.52]}, "mean_stress_in_the_plane_GPa": {"r²SCAN+rVV10": 18.0, "PBEsol": 16.4, "LDA": 19.0}, "energy_over_the_stress-free_cell_meV_per_formula_unit": {"r²SCAN+rVV10": 304.2, "PBEsol": 301.6, "LDA": 346.0}}, "what_explains_them_in_r²SCAN+rVV10": {"by_element": {"Al": {"mean_bond_A": 1.957, "shortest_bond_A": 1.906, "coordination": 6.0, "largest_shift_A": 0.09, "mean_PBEsol_born_charge_along_a_b_c_e": [3.7, 3.65, 3.96]}, "Ti": {"mean_bond_A": 1.92, "shortest_bond_A": 1.751, "coordination": 4.5, "largest_shift_A": 0.36, "mean_PBEsol_born_charge_along_a_b_c_e": [5.32, 5.47, 5.4]}, "O": {"largest_shift_A": 0.18, "mean_PBEsol_born_charge_along_a_b_c_e": [-2.62, -2.69, -2.69]}, "F": {"largest_shift_A": 0.26, "mean_PBEsol_born_charge_along_a_b_c_e": [-1.65, -1.6, -1.43]}}, "framework's_bonds": {"ideal": 48, "lost": 4, "new": 0}, "valence_edge": {"over_the_mean_potential_at_the_oxygen_cores_eV": 122.57, "elements'_shares": {"O": 0.98}}, "conduction_edge": {"over_the_mean_potential_at_the_oxygen_cores_eV": 125.23, "elements'_shares": {"Ti": 0.93, "O": 0.07}}}, "changes": {"from": "rutile TiO₂ with 1 Al for Ti and 1 F for O in 8 formula units, in the lowest arrangement found, as a (110) film at 0% biaxial strain", "1000 over the static permittivity normal to the film": {"r²SCAN+rVV10": 12.8, "PBEsol": 14.3, "LDA": 17.2, "methods_agree_on_the_sign": "yes"}, "1000 over the mean static permittivity": {"r²SCAN+rVV10": 7.5, "PBEsol": 11.2, "LDA": 9.0, "methods_agree_on_the_sign": "yes"}, "the permittivity between fields of ±1 MV/cm normal to the film": {"r²SCAN+rVV10": -89.6, "PBEsol": -108.8, "LDA": -74.6, "methods_agree_on_the_sign": "yes"}, "the gap, in eV": {"r²SCAN+rVV10": 0.23, "PBEsol": 0.26, "LDA": 0.24, "HSE06": 0.23, "dielectric-dependent hybrid": 0.4, "methods_agree_on_the_sign": "yes"}}, "r²SCAN+rVV10_structure": {"cell_A": [[4.465, 4.422, 0.078], [4.711, -4.711, 0.0], [-4.591, 0.142, -6.441]], "fractional_positions": {"Al": "0.3718 0.8591 0.7464", "Ti": "0.1305 0.6719 0.2768; 0.9021 0.4144 0.7847; 0.2175 0.2693 0.4678; 0.6137 0.1219 0.2871; 0.0098 0.0042 0.9632; 0.7267 0.7081 0.4611; 0.4811 0.4557 0.9540", "O": "0.3874 0.1685 0.7723; 0.3670 0.5561 0.7394; 0.0605 0.7477 0.5075; 0.4476 0.7471 0.5084; 0.1126 0.3082 0.2363; 0.1305 0.9383 0.2695; 0.2026 0.5174 0.0075; 0.8965 0.0969 0.7715; 0.8813 0.6815 0.7479; 0.5473 0.2521 0.5047; 0.9380 0.2553 0.5017; 0.6230 0.4233 0.2468; 0.3184 0.9860 0.9974; 0.6364 0.8368 0.2750; 0.8094 0.5155 0.0050", "F": "0.6883 0.9646 0.9678"}}, "notes_on_the_results": {"doubts": ["In r²SCAN+rVV10, PBEsol and the LDA the cell is polar, so its permittivity may be a frozen ferroelectric's, and far from that at room temperature."]}, "run_times": ["a search with the learned potential PET-MAD, 3 runs (12 to 24 atoms): 35 to 152 s each on 16 vCPUs (AMD EPYC).", "a search with the learned potential PET-MAD (24 atoms): 161 s on 32 vCPUs (AMD EPYC).", "PBEsol relaxation in VASP, 10 runs (12 to 24 atoms): 206 to 494 s each on 16 vCPUs (AMD EPYC, Intel Xeon).", "PBEsol forces on displaced atoms in VASP, 20 runs (24 atoms): 664 to 1,558 s each on 16 vCPUs (AMD EPYC, Intel Xeon).", "r²SCAN+rVV10 relaxation in VASP, 3 runs (12 to 24 atoms): 706 to 1,060 s each on 16 vCPUs (AMD EPYC, Intel Xeon).", "PBEsol permittivity and Born charges by perturbation theory in VASP, 3 runs (24 atoms): 864 to 1,668 s each on 16 vCPUs (AMD EPYC).", "r²SCAN+rVV10 forces on displaced atoms in VASP, 11 runs (24 atoms): 630 to 1,068 s each on 16 vCPUs (AMD EPYC, Intel Xeon).", "r²SCAN+rVV10 relaxation under constant forces in VASP, 2 runs (24 atoms): 1,025 to 1,470 s each on 16 vCPUs (AMD EPYC).", "r²SCAN+rVV10 levels on a fine mesh in VASP (24 atoms): 405 s on 16 vCPUs (Intel Xeon).", "PBEsol relaxation under constant forces in VASP, 2 runs (24 atoms): 268 to 287 s each on 16 vCPUs (AMD EPYC).", "PBEsol levels on a fine mesh in VASP, 3 runs (24 atoms): 266 to 369 s each on 16 vCPUs (AMD EPYC).", "LDA relaxation in VASP, 3 runs (12 to 24 atoms): 398 to 656 s each on 16 vCPUs (AMD EPYC).", "LDA forces on displaced atoms in VASP, 5 runs (24 atoms): 154 to 891 s each on 16 vCPUs (AMD EPYC, Intel Xeon).", "LDA permittivity and Born charges by perturbation theory in VASP (24 atoms): 825 s on 16 vCPUs (AMD EPYC).", "LDA relaxation under constant forces in VASP, 2 runs (24 atoms): 213 to 215 s each on 16 vCPUs (AMD EPYC, Intel Xeon).", "LDA levels on a fine mesh in VASP (24 atoms): 305 s on 16 vCPUs (AMD EPYC).", "HSE06 single point in VASP, 2 runs (24 atoms): 399 to 526 s each on 32 vCPUs (Intel Xeon).", "dielectric-dependent hybrid single point in VASP (24 atoms): 503 s on 32 vCPUs (AMD EPYC)."]}